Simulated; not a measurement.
{"formula": "Rb3LiOsO4", "space_group": "C2/c", "property": "relaxed structure and formation energy", "method": {"name": "r²SCAN", "program": "dft", "known_error": "On oxides and halides in our tests, it missed measured formation enthalpies by 0.07 eV per atom and volumes by 1% on average. Its competing phases and elements may have used any of our builds. Put on one zero, their energies agreed within 0.13 meV per atom in nine of ten, but about one magnetic run in fifty ended in another state."}, "notes": ["A learned potential took the relaxation's first steps, and DFT finished it. No distortion of lower symmetry was looked for, except any that an order of spins or orbitals brings, so the crystal may be unstable against one.", "The values with spin–orbit coupling rest on a further run, with no atom moved and the spins started along c. All the others leave it out.", "The hull is built from a list of measured and predicted phases of these elements, in the same method. Most of those were relaxed by a learned potential and then loosely by DFT, which in a few left the potential's cell as it was.", "In our tests the cohesive energies of 22 transition metals missed by 0.4 eV per atom on average, and a compound carries its elements' errors in proportion.", "A label such as Rb1 counts that element's sites, in the structure's order.", "The formation energy is relative to bcc Rb, bcc Li, hcp Os and O₂ molecules.", "Our list of phases has no other structure of this formula, so none was compared.", "Its gap is called direct or indirect in the zone of the magnetic cell, which is twice as large as the crystal's primitive cell and folds its bands.", "With spin–orbit coupling a gap in r²SCAN is usually too narrow, so it needn't be nearer the real one than the gap without.", "The magnetic orders were compared without spin–orbit coupling, which is strong on Os, and can change which is lowest.", "r²SCAN can choose the wrong magnetic order, or give one to a crystal that really has none."], "caution": "Some of these results are doubtful; see the notes after them.", "structure": {"cell": {"a": 10.862, "b": 10.182, "c": 6.145, "beta": 105.6}, "sites": [["Rb", "4e", 0, 0.0941, 0.25], ["Rb", "8f", 0.1567, 0.4116, 0.4715], ["Li", "4e", 0, 0.7657, 0.25], ["Os", "4c", 0.25, 0.25, 0], ["O", "8f", 0.0929, 0.3207, 0.0231], ["O", "8f", 0.1575, 0.1466, 0.7528]], "relaxed_in": "r²SCAN", "before_relaxation": {"source": "a guess, made by putting other elements into another crystal's structure, and relaxing or resizing it with learned potentials", "space_group": "C2/c", "cell": {"a": 10.821, "b": 10.179, "c": 6.147, "beta": 105.78}, "sites": [["Rb", "4e", 0, 0.0961, 0.25], ["Rb", "8f", 0.1577, 0.4141, 0.4719], ["Li", "4e", 0, 0.7647, 0.25], ["Os", "4c", 0.25, 0.25, 0], ["O", "8f", 0.0901, 0.3191, 0.024], ["O", "8f", 0.1588, 0.1424, 0.764]]}}, "values": {"formation_energy_eV_per_atom": -1.544, "energy_above_hull_meV_per_atom": 0, "cohesive_energy_eV_per_atom": 4.13, "band_gap_eV": 0.87, "gap_is_direct": true, "least_direct_gap_eV": 0.87, "density_g_per_cm3": 5.25, "volume_Å3_per_atom": 18.18, "magnetic_order": "antiferromagnetic", "kind_of_order_is_decided_in_this_method": true, "net_moment_μB_per_formula_unit": 0.0, "formation_energy_with_spin_orbit_eV_per_atom": -1.543, "band_gap_with_spin_orbit_eV": 0.77, "dimensions_of_bonding": 3, "is_polar": false, "nearest_neighbours_Å": {"Os–O": 1.89, "Li–O": 1.92, "Rb–O": 2.8}, "neighbours": {"Rb1": "6 O (2 at 2.99, 2 at 3.01 and 2 at 3.15 Å)", "Rb2": "6 O at 2.80 to 3.29 Å and 1 Li at 3.26 Å [1 more O at 3.75 Å]", "Li": "4 O (2 at 1.92 and 2 at 1.93 Å) [LiO₄, with angles of 87, 118, 125 and 126°]", "Os": "4 O (2 at 1.89 and 2 at 1.90 Å) [OsO₄ square]", "O1": "1 Os at 1.89 Å, 1 Li at 1.92 Å and 4 Rb at 2.81 to 3.01 Å", "O2": "1 Os at 1.90 Å, 1 Li at 1.93 Å and 5 Rb at 2.80 to 3.29 Å"}, "shortest_distances_of_other_pairs_Å": {"Li–Os": 2.74, "Rb–Os": 3.54, "Rb–Rb": 3.56}, "lowest_mixture_of_other_formulas": [{"formula": "Rb4OsO5", "space_group": "P-1", "share_of_atoms": 0.556, "formation_energy_eV_per_atom": -1.523, "structure_is_by_analogy": true}, {"formula": "Rb4OsO4", "space_group": "I4/m", "share_of_atoms": 0.25, "formation_energy_eV_per_atom": -1.415, "structure_is_from": "Alexandria"}, {"formula": "Li2O", "space_group": "Fm-3m", "share_of_atoms": 0.167, "formation_energy_eV_per_atom": -1.982, "structure_is_from": "the Materials Project"}, {"formula": "Os", "share_of_atoms": 0.028}], "energy_above_that_mixture_meV_per_atom": -14}, "notes_on_the_results": {"notes": ["Through its 4 O, Li shares edges with 2 Os. Through its 4 O, Os shares edges with 2 Li. That count leaves out Rb.", "The relaxed crystal is itself among the listed phases, one built by analogy with a form of Rb₃LiIrO₄.", "Its band edges weren't searched for again with spin–orbit coupling, so its gap with that may be too wide.", "Without a U, the gap in r²SCAN of a compound with moments on an open d shell can be several times too narrow."]}, "run_times": {"relaxation_and_ground_state": ["The learned potential PET-MAD, first guess at the structure, which DFT may not use (18 atoms): 12 s on 4 vCPUs (AMD EPYC).", "r²SCAN single point, 3 runs (18 atoms): from 13 s (40 k-points, light settings) to 38 s (36 k-points, spin-polarised) on 4 vCPUs (Intel Xeon), summing to 82 s.", "r²SCAN single point, 13 runs (spin-polarised): from 7 s (18 atoms, 50 k-points, light settings) to 28 s (18 atoms, 144 k-points) on 16 vCPUs, summing to 3.6 min.", "r²SCAN relaxation (18 atoms, 60 k-points, spin-polarised, 5 steps): 20 s on 16 vCPUs (Intel Xeon).", "r²SCAN single point with band energies, 3 runs (36 atoms, spin-polarised): from 29 s (20 k-points, bands at 12 k-points) to 2.2 min (60 k-points, bands at 91 k-points) on 16 vCPUs (Intel Xeon), summing to 3.4 min.", "r²SCAN+SOC single point with band energies (36 atoms, 20 k-points, bands at 12 k-points): 84 s on 16 vCPUs (Intel Xeon).", "Together these used 2.4 vCPU-hours."]}}